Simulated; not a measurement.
{"film": "amorphous In–Ga–Zn oxide (In:Ga:Zn = 1:4:1)", "defect": "one added F", "series": "Added F atoms in amorphous In–Ga–Zn oxide (In:Ga:Zn = 1:4:1), from site to site", "method": "Plane-wave PAW DFT in our DFT code, at the one k-point (¼, ¼, ¼) and at the film's own fixed lattice. r²SCAN found the structures, with the middle of a smooth cutoff at 330 eV in the searches and then at 540 eV. HSE06, DD-PBE0 and HISS are single points at those structures, at 510 eV. DD-PBE0 has 1/ε∞ = 0.294 of exact exchange, by the film's calculated ε∞, and HISS is a double range-separated hybrid. An even number of electrons was relaxed without spin, and then tested for a lower magnetic state in r²SCAN, but not in the hybrids. \"HSE06, relaxed\" is no single point, but has each structure converged again in HSE06. At each charge DFT relaxed starting structures about the site. Where a first round of those gave a form of the wanted sort, with an even number of electrons, a learned potential proposed more. The lowest form of that sort was taken, which needn't be the lowest in the cell. Where hops were searched, it then settled, step by step, into any lower minimum that it reaches with its charge kept, either over less than 0.2 eV or, if that minimum is no hop away, by a way no higher than its lowest hop. The film wasn't annealed about it. Only the ion F⁻ was searched, between the film's atoms or in the place of an O that it pushes out. The first starts lay within about 3.5 Å of the chosen O, and were followed wherever they relaxed to. A formation energy has the Fermi level at the same method's conduction edge, counts F from ½F₂ at rest, and has Kumagai and Oba's correction for a charge's images. The edges are from a 2×2×2 mesh through Γ. Electrons that spread over more than a quarter of the atoms are the band's, and give no value. Atoms' charges and spins, lengths and harmonic wavenumbers are r²SCAN's, the last with all but the defect's own atoms held. A free energy adds the ideal gases, those atoms' modes and an O₂'s spin states, less the chosen O's three modes for each O of the film that those atoms include or replace, and no other change in the film's vibrations or edges. To see whether the glass itself had relaxed, each of r²SCAN's forms was undone and relaxed, which can miss a gain. A form one hop away wasn't, and may include one. It's the end of a hop that was recorded, and others may end lower. In, Ga and Zn count as bonded to O, F or N within 2.65, 2.35 and 2.5 Å, and to Cl within 0.35 more. Two anions are bonded within 2.1 Å, or 2.3 with Cl. A metal's count of O leaves out an added O₂. Its bond to O is broken or made if it passes that length by 0.15 Å on both sides. Coordinates are in Å from the middle of the defect's anions, or from the O that has most of a lone hole, as are a form's distances to the chosen site and to other forms. The film's change leaves out any atom that is added or taken out, with its bonds.", "film's_making": "The film is modelled by 8 cubic, periodic and stoichiometric cells of 174 atoms, with no surface and no hydrogen of their own. A learned potential cooled each from a melt, at 10 K/ps from 1,900 to 700 K, at no pressure. r²SCAN relaxed the cells to zero pressure, though a cube keeps a shear stress of about 1 GPa, and aged them: it put a vacancy (neutral, and +2) or a proton at each O, or a hydride beside each metal atom, relaxed, undid that and relaxed again, and kept any form that was over 0.04 eV lower with no O–O or metal–metal bond. A wider search can still find lower ones. A sputtered or ALD film isn't made so, and its structure may differ.", "known_errors": "At 30 sites of ten such defects in three compositions, r²SCAN's search was repeated with up to twice the starts and other random shakes. Of their 55 forms, 51 kept their energy within 0.05 eV. The other four differed by 0.3 to 0.5 eV (20 to 35% of r²SCAN's mean gap), two each way, so a search can miss a lower form. In cells four times as large, relaxed again in r²SCAN at the lower cutoff and with no new search, 55 formation energies moved by 0.13 eV, and 39 levels by 0.12 (root mean squares; both about 9% of that gap). Those of charged added O, of two holes and of two trapped electrons moved by up to 0.5. At the same structures, 16 r²SCAN levels differed in VASP by 0.04 eV, and 47 formation energies by 0.08 (root mean squares; 3 and 6% of that gap).", "lab_check": "No energy or level of this defect in an amorphous film was compared with a measurement, so those and their trends with composition are unchecked. In crystals, the enthalpies of making ZnF₂ and GaF₃ from their metals' oxides and F₂, with O₂ given off, were compared with measured ones, at 298 K and with r²SCAN's harmonic modes. HSE06's were 2.5% off (0.05 eV for each F; a root mean square), within our bar of 0.2 eV, r²SCAN's and DD-PBE0's 3%, and HISS's 6%. HSE06's gap of amorphous InGaZnO₄ is 21% under measured ones, and DD-PBE0's and HISS's are 8 to 9% over.", "cell": {"atoms": "In12 Ga48 Zn12 O102", "side_Å": 12.95, "film's_density_g/cm³": 5.53}, "site": "cell 3, site 129, an O that was chosen at random, apart from its cell's others", "cell's_gap_eV": {"r²SCAN": 1.98, "HSE06": 3.14, "DD-PBE0": 4.28, "HISS": 4.07, "HSE06, relaxed": 3.17}, "calculated_static_permittivity_in_the_correction": 11.9, "charges": [{"charge": "−1", "starting_structures": "54", "it_is": "a fluoride ion", "its_anions": [{"atom": "F", "its_metals_(and_how_many_O_each_has)": "Ga at 1.88 Å (3 O), In at 2.18 Å (4 O)", "Bader_charge_e": -0.79}], "from_the_chosen_site_Å": 5.38, "film's_change": {"furthest_move": "O by 2.07 Å", "move_over_0.5_Å": "2 O and 1 In", "bonds_broken": "1 Ga–O", "bonds_made": "1 In–O and 1 Zn–O"}, "atoms_within_3.5_Å_xyz": "F 0.00 0.00 0.00; Ga -0.15 1.12 -1.51; In 0.34 0.76 2.02; O 1.66 1.20 -1.71; O -1.08 0.00 -2.62; Ga 2.71 0.80 -0.23; O -1.59 1.67 1.80; O 2.06 1.67 1.25; O -0.94 2.63 -0.92; O -2.89 -0.06 -0.67; O 0.64 -1.12 2.70; O -1.46 -2.56 0.67; Zn -2.49 1.71 0.17; O 2.97 -0.96 0.19; Ga -2.88 -1.40 0.60; Ga 2.34 -2.24 -0.90", "its_own_atoms'_wavenumbers_cm⁻¹": [459, 289, 194], "formation_energy_eV": {"r²SCAN": -3.85, "HSE06": -3.85, "DD-PBE0": -4.38, "HISS": -4.46, "HSE06, relaxed": -3.86}, "of_which_the_images'_correction_in_r²SCAN_eV": 0.11, "to_add_for_a_free_energy_eV": {"against": "1 bar of F₂", "100 °C": 0.33}}], "repeats": [{"method": "r²SCAN in VASP 6.6.1, with its usual PAW potentials (In_d, Ga_d, Zn, O and F), at 600 eV and at the same k-point and structures. Where a filled level lies within 0.5 eV of the conduction edge, the lower of a singlet and a triplet is taken. A charged cell's PBEsol start warns of BRMIX, as it begins from neutral atoms. The gases, the alignment, the gap and the edge are VASP's own, the last two from a run at Γ alone.", "cell's_gap_eV": 1.95, "formation_energy_by_charge_eV": {"−1": -3.86}}], "note_on_the_runs": "A run of rough relaxations has up to four, with the time of all and the steps of the longest.", "run_times": ["rough r²SCAN relaxations of a search, in our DFT code, 17 runs (174 to 175 atoms): 87 to 1,301 s each on 4 vCPUs (AMD EPYC, Intel Xeon).", "relaxations with a learned potential, and not DFT (175 atoms): 7 s on one shared H100.", "r²SCAN relaxation and single point, in our DFT code, 2 runs (174 to 175 atoms): 231 to 247 s each on 8 vCPUs (AMD EPYC, Intel Xeon).", "single points in HSE06, DD-PBE0, HISS, with the search for lower states, in our DFT code (175 atoms): 56 s on one H100.", "HSE06 relaxation and single point, in our DFT code (175 atoms): 26 s on one H100.", "r²SCAN force constants by finite differences, in our DFT code, 2 runs (174 to 175 atoms): 276 to 419 s each on 8 vCPUs (AMD EPYC, Intel Xeon).", "the molecule F₂ in each method, with its modes, in our DFT code (2 atoms): 341 s on 8 vCPUs (Intel Xeon).", "single points in HSE06, DD-PBE0, HISS, with the search for lower states, in our DFT code (174 atoms): 748 s on 16 vCPUs (AMD EPYC).", "HSE06 relaxation and single point, in our DFT code (174 atoms): 477 s on 16 vCPUs (AMD EPYC).", "single points in r²SCAN, HSE06, DD-PBE0, HISS, with the search for lower states, in our DFT code (174 atoms): 3,505 s on 32 vCPUs (Intel Xeon).", "single points in HSE06, with the search for lower states, in our DFT code (174 atoms): 40 s on one H100."]}